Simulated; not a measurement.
{"material": "A free film of monoclinic (P2₁/c) HfO2 with (011) faces, 8 layers of cations thick, at its crystal's own lattice, with 1 × (HF taken up) on each face of the cell", "series": ["A free film of monoclinic (P2₁/c) HfO2 with (011) faces, 8 layers of cations thick, at its crystal's own lattice, with both faces ended alike. What changes is the ending.", "A free film of a compound in the phase monoclinic (P2₁/c) with (011) faces, 8 layers of cations thick, at its crystal's own lattice, with 1 × (HF taken up) on each face of the cell. What changes is the compound.", "A free film of monoclinic (P2₁/c) HfO2 with (011) faces, 8 layers of cations thick, at its crystal's own lattice, with n × (HF taken up) on each face of the cell. What changes is the number n.", "A free film of HfO2 with faces that come from the fluorite cube's {110}, 8 layers of cations thick, at its crystal's own lattice, with 1 × (HF taken up) on each face of the cell. What changes is the phase and its face."], "method": "Plane-wave PAW DFT in VASP 6.6.1, with static nuclei and a 600 eV cutoff, on a neutral periodic film of Hf16O32F2H2 with 14 Å of vacuum and a dipole correction. It was cut from the crystal's r²SCAN+rVV10 structure (indexed on a cell of 5.087, 5.183 and 5.249 Å at 90.0°, 99.3° and 90.0°), with a face of 5.087 × 7.377 Å at 83.4°. Energies are on a 3×1 k-mesh that is shifted off Γ. Levels are on a 2×2 one with Γ, which can miss a band's edge, and so are HSE06's energies, as differences from r²SCAN+rVV10's. One-shot HSE06 is HSE06's energy and levels on r²SCAN+rVV10's orbitals, without self-consistency. There is no vibrational energy, substrate or electrode. The learned potential PET-MAD, with an electrostatic term of ours, relaxed 580 arrangements of a face on 2 cuts of the crystal, with the inside held, and then 55 whole films. With its steps, r²SCAN+rVV10 relaxed 2 structures, and this is the lowest that keeps the phase. The others ended +0.17 eV from it. No larger cell was searched, and no other phase unless the film fell into it. Every atom was free, with no symmetry. The other functionals' values are single points on that structure and on its crystal's. By our own marks, a film keeps its phase if at most a twentieth of its middle layers' bonds break, as few are new, and as vectors they lie within 0.42 Å of the crystal's on average. A bond that moves by over 1.2 Å counts as broken.", "known_errors": ["We have no measured energy for this sort of ending.", "The crystals' ionisation energies in HSE06, one-shot or self-consistent, against 9 from photoemission on oxides and GaN: 7% off on average (our mark is 10%), and 3 are too large in size; the changes between them are 71% off (mark 50%), and 24 of 27 go the right way. This missed our marks.", "A search with twice the effort, from another seed, found a lower form, by over 0.02 J/m², in 3 of 34 films with an ending or moved ions that keep their phase. The largest gain was 0.09 J/m², or 8% of their mean surface energy.", "The records give the forms so found, but a film with no such start may have missed as much.", "With hydrogen on the faces, the levels depend on which of several nearly tied arrangements is lowest. In 33 of our first 94 watered films with several forms, those within 0.1 eV of each other differed by over 0.5 eV in the vacuum's step, and by up to 1.9 eV, or 30% of an ionisation energy.", "In PBEsol, Quantum ESPRESSO's energies for each area differ from VASP's by 1.1% on average, in 82 of our bare films.", "On average over the 348 of our bare HfO2 films that had both, one-shot HSE06 differs from self-consistent HSE06 by 0.3% in the energy for each area, +0.05 eV (+0.6%) in the ionisation energy and +0.13 eV (+2.5%) in the gap.", "Another code, our DFT code, with its own PAW files, puts the polar, antipolar and tetragonal crystals' r²SCAN+rVV10 energies over the monoclinic's within 2.1 meV per cation of VASP's, and within 3.5%."], "thickness_at_the_crystal's_density_nm": 1.47, "r²SCAN+rVV10_phase": "Of the 78 bonds that its middle has as cut, it has broken 0, and it has made 0 new. As vectors they lie 0.06 Å from the crystal's. The coordination there is 6.8. So it keeps its phase.", "energies": {"about": "The film's energy over that of its crystal and the gases, for the area of its two faces, so it's their mean. The cell takes up 2 HF, as free molecules at 0 K.", "surface_energy_J_per_m2": {"r²SCAN+rVV10": 0.662, "r²SCAN": 0.462, "PBEsol": 0.439, "LDA": 0.53, "one-shot HSE06": 0.381, "spread_as_percent_of_the_main_value": 42}, "the_compound's_usual_phase": "monoclinic (P2₁/c)", "the_film's_energy_over_that_phase's_crystal_and_the_gases_meV_per_cation": {"r²SCAN+rVV10": 192.4, "r²SCAN": 134.4, "PBEsol": 127.6, "LDA": 154.0, "one-shot HSE06": 110.9}, "coverage": "2.68 × (HF taken up) per nm²", "energy_of_the_change_from_the_bare_film_eV": {"for": "each (HF taken up)", "r²SCAN+rVV10": -3.076, "r²SCAN": -3.0, "PBEsol": -2.781, "LDA": -3.03, "one-shot HSE06": -2.869, "methods_agree_on_the_sign": "yes"}}, "r²SCAN+rVV10_stress": {"about": "The film's stress beyond its crystal's, as the mean of its two faces. It's positive where a face would shrink, and x is along the cell's first axis.", "surface_stress_N_per_m": {"xx": -1.8, "yy": 1.86, "xy": 0.14}}, "levels_eV": {"the_top's_vacuum_over_the_bottom's": {"r²SCAN+rVV10": 0.0, "r²SCAN": 0.0, "PBEsol": 0.0, "LDA": 0.0}, "about_the_edges": "Against the vacuum beside each face. The film's own edges are its last filled and first empty levels, wherever in the film they lie. The crystal's edges are those of the bulk, placed by the mean potential at the middle layers' cations, so they leave out surface states and confinement.", "the_film's_own_edges": {"r²SCAN+rVV10": {"top": {"ionisation_energy": 7.65, "electron_affinity": 2.95}, "bottom": {"ionisation_energy": 7.64, "electron_affinity": 2.95}, "gap": 4.7}, "one-shot HSE06": {"top": {"ionisation_energy": 8.4, "electron_affinity": 2.48}, "bottom": {"ionisation_energy": 8.4, "electron_affinity": 2.48}, "gap": 5.91}}, "the_crystal's_edges": {"r²SCAN+rVV10": {"top": {"ionisation_energy": 7.62, "electron_affinity": 3.07}, "bottom": {"ionisation_energy": 7.62, "electron_affinity": 3.07}, "gap": 4.56}, "one-shot HSE06": {"top": {"ionisation_energy": 8.36, "electron_affinity": 2.61}, "bottom": {"ionisation_energy": 8.36, "electron_affinity": 2.6}, "gap": 5.75}}, "change_in_the_crystal's_ionisation_energy_from_the_bare_film_as_the_faces'_mean": {"r²SCAN+rVV10": 1.26, "one-shot HSE06": 1.26, "methods_agree_on_the_sign": "yes"}}, "r²SCAN+rVV10_structure": {"about": "Coordinations are Hoppe's effective ones, with their weighted bond lengths. An anion's charge is Bader's, with its hydrogens'. A face's anions are those down to 1.2 Å under its outer layer of cations.", "space_group_within_0.05_A": "P-1", "its_cut_leaves_two_like_faces": true, "the_crystal": {"coordination": 6.8, "bond_A": 2.125, "bader_charge_e": 2.65, "anions": ["4 O on 3 cations at 2.08 Å, -1.30 e", "4 O on 4 cations at 2.19 Å, -1.35 e"]}, "layers_of_cations_from_the_top": {"coordination": [5.8, 6.7, 6.8, 6.7, 6.7, 6.8, 6.7, 5.8], "bond_A": [2.077, 2.124, 2.122, 2.123, 2.123, 2.122, 2.124, 2.077], "bader_charge_e": [2.65, 2.65, 2.65, 2.65, 2.65, 2.65, 2.65, 2.65]}, "spacings_between_them_A": [1.4, 2.2, 1.503, 2.16, 1.503, 2.2, 1.4], "their_changes_from_the_crystal's_percent": [-8.1, 2.8, -1.4, 0.9, -1.4, 2.8, -8.1], "each_face's_anions_and_any_foreign_ones_inside": {"top": ["1 F on 1 cation at 1.92 Å, -0.71 e", "4 O on 3 cations at 2.10 Å, -1.31 e", "1 OH on 2 cations at 2.17 Å, -0.67 e"], "bottom": ["1 F on 1 cation at 1.92 Å, -0.71 e", "4 O on 3 cations at 2.10 Å, -1.31 e", "1 OH on 2 cations at 2.17 Å, -0.67 e"]}, "cell_A": [[5.087, 0.0, 0.0], [0.849, 7.328, 0.0], [0.0, 0.0, 30.4]], "fractional_positions": {"F": "0.5135 0.9035 0.7704; 0.4029 0.6032 0.2296", "H": "0.2169 0.5739 0.7485; 0.6946 0.9317 0.2514", "O": "0.2554 0.4954 0.7235; 0.8398 0.1244 0.7117; 0.7555 0.6317 0.7073; 0.3815 0.1601 0.6856; 0.2557 0.8365 0.6819; 0.9106 0.3623 0.6503; 0.8046 0.8771 0.6468; 0.4233 0.4806 0.6424; 0.3178 0.0049 0.5998; 0.9448 0.6205 0.5940; 0.8395 0.1392 0.5889; 0.4827 0.6619 0.5620; 0.3453 0.3400 0.5586; 0.9873 0.8632 0.5315; 0.8841 0.3834 0.5267; 0.5106 0.9959 0.5213; 0.4022 0.5104 0.4786; 0.0287 0.1229 0.4732; 0.9255 0.6431 0.4684; 0.5675 0.1663 0.4413; 0.4302 0.8444 0.4379; 0.0733 0.3671 0.4110; 0.9681 0.8859 0.4059; 0.5950 0.5012 0.4001; 0.4895 0.0259 0.3575; 0.1083 0.6292 0.3531; 0.0022 0.1441 0.3495; 0.6568 0.6699 0.3181; 0.5315 0.3461 0.3143; 0.1571 0.8745 0.2925; 0.0732 0.3821 0.2882; 0.6570 0.0106 0.2763", "Hf": "0.5917 0.9140 0.7087; 0.6089 0.3713 0.6979; 0.0623 0.6235 0.6622; 0.0706 0.0832 0.6524; 0.6718 0.4171 0.5896; 0.6773 0.8764 0.5802; 0.1520 0.1257 0.5407; 0.1578 0.5854 0.5302; 0.7550 0.9209 0.4697; 0.7608 0.3807 0.4592; 0.2356 0.6300 0.4197; 0.2411 0.0892 0.4103; 0.8422 0.4232 0.3475; 0.8505 0.8828 0.3377; 0.3039 0.1350 0.3020; 0.3213 0.5923 0.2912"}}, "run_times": ["a crystal's r²SCAN+rVV10 relaxation in VASP, with steps from PET-MAD (12 atoms): 473 s on 16 vCPUs (AMD EPYC).", "a search of the faces with the learned potential PET-MAD, 7 runs (48 to 52 atoms): 98 to 369 s each on 16 vCPUs (AMD EPYC, Intel Xeon).", "a film's r²SCAN+rVV10 relaxation in VASP, with steps from PET-MAD, 3 runs (48 to 52 atoms): 456 to 1,781 s each on 16 vCPUs (AMD EPYC).", "relaxations with the learned potential PET-MAD, 5 runs (48 to 52 atoms): 20 to 58 s each on 8 vCPUs (AMD EPYC, Intel Xeon).", "a film's single points in VASP, in r²SCAN+rVV10, r²SCAN, PBEsol and the LDA, with Bader's charges by critic2, 2 runs (48 to 52 atoms): 907 to 1,364 s each on 16 vCPUs (AMD EPYC).", "a film's one-shot HSE06 single point in VASP, after one in r²SCAN+rVV10, 2 runs (48 to 52 atoms): 457 to 1,061 s each on 16 vCPUs (AMD EPYC, Intel Xeon).", "a crystal's single points in VASP, in r²SCAN+rVV10, r²SCAN, PBEsol and the LDA, with Bader's charges by critic2 (12 atoms): 224 s on 8 vCPUs (AMD EPYC).", "a crystal's one-shot HSE06 single point in VASP, after one in r²SCAN+rVV10, 2 runs (12 atoms): 135 to 172 s each on 8 vCPUs (AMD EPYC).", "a crystal's single points in VASP, in r²SCAN+rVV10, r²SCAN, PBEsol and the LDA, with Bader's charges by critic2 (12 atoms): 176 s on 16 vCPUs (AMD EPYC).", "a film's HSE06 single point in VASP, after one in r²SCAN+rVV10 (48 atoms): 3,229 s on 32 vCPUs (AMD EPYC).", "a crystal's HSE06 single point in VASP, after one in r²SCAN+rVV10 (12 atoms): 598 s on 32 vCPUs (AMD EPYC).", "a molecule's r²SCAN+rVV10 relaxation in VASP, and its single points in the other functionals (2 atoms): 496 s on 16 vCPUs (AMD EPYC)."]}